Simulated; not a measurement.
{"formula": "HfSnS3", "space_group": "Pnma", "property": "point defect", "of": {"defect": "S on Sn's site"}, "method": {"name": "HSE06 supercell at one k-point, with the atoms held where r²SCAN+rVV10 left them after a search in PBEsol, and corrected for its size", "program": "VASP 6.6.1, with our DFT code for the band gap and the permittivities, and pydefect 0.10.1 for the correction"}, "notes": ["Charges from +2 to 0 were calculated, in a supercell of 60 atoms whose images lie 9.9 Å apart. There, at one mean-value k-point, away from Γ, VASP relaxed twelve defect structures with PBEsol, and then, with r²SCAN+rVV10, the best at each charge that the defect held. A relaxation stops, often at its first step in the second functional, once it is predicted to gain under 4 meV more in the first or 8 meV in the second, and that gain is counted. One that runs out of steps may have up to 50 meV left. The size correction (after Kumagai and Oba) uses a static permittivity of 15 to 28 by axis.", "VASP then ran HSE06 on three of the defect's structures and on the perfect cell, with the atoms held. Those are the states that were stable in r²SCAN or might become so, and the hybrid hasn't tested any other charge. The valence-band top is the perfect cell's highest level, moved by r²SCAN's step from its k-point to the true top, and the gap of 1.7 eV is HSE06's by our DFT code. These values leave out spin–orbit coupling, which hardly changes the ground state's gap.", "Only the nearest neighbours are listed, so longer bonds may be left out.", "The remaining notes are on the crystal's structure and ground state.", "The gap in r²SCAN+rVV10 is typically 20 to 30% too narrow, by our tests."], "caution": "Some of these results are doubtful; see the notes after them.", "structure": {"cell": {"a": 9.232, "b": 3.694, "c": 13.888}, "sites": [["Hf", "4c", 0.1604, 0.25, 0.0498], ["Sn", "4c", 0.0439, 0.25, 0.6712], ["S", "4c", 0.0142, 0.25, 0.8933], ["S", "4c", 0.1723, 0.25, 0.4942], ["S", "4c", 0.2691, 0.25, 0.2158]], "relaxed_in": "r²SCAN+rVV10", "starting_structure": "a measured one from the Crystallography Open Database"}, "values": {"host_band_gap_eV": 1.67, "stable_charges": [2, 0], "further_charges_may_be_stable": true, "transition_levels": [{"charges": "+2/0", "above_valence_band_eV": 0.31, "below_conduction_band_eV": 1.36}]}, "ground_state": {"method": "r²SCAN+rVV10", "program": "our DFT code", "energy_above_hull_meV_per_atom": 0, "magnetic_order": "none"}, "notes_on_the_results": {"notes": ["As the Fermi level rises through the gap, the defect's charge goes from +2 to 0. (+2/0) lies 0.31 eV above the valence-band top and 1.36 eV below the conduction-band bottom. It takes more than one electron at once (negative U), and there the charge +1 lies 0.18 eV higher. No negative state was found to be stable in the gap.", "Counting from the valence-band top, the study from r²SCAN+rVV10's energies, in the same gap, has (+2/0) at 0.21 eV.", "At a charge of +2, it has 2 S at 2.08 Å, where Sn had 4 S at 2.60 to 3.10 Å (of which 2 S are now 3.39 to 3.86 Å away), and lies 1.0 Å off the site, and one S atom has moved 1.3 Å away from the defect's site. At a charge of 0, it has 3 S at 2.08 to 3.08 Å, where Sn had 4 S at 2.60 to 3.10 Å (of which 1 S is now 3.29 Å away).", "No run was made at a negative charge, since the search stops where PBEsol shows no level of the defect's own for more electrons, so such a state isn't ruled out."], "on_the_method": {"known_error": "This sort of defect wasn't checked systematically, but donors' levels deeper than 0.1 eV were 0.3 eV from measured ones on average, and anion vacancies' 0.5 eV."}}, "run_times": {"this_property": ["Our DFT code, r²SCAN single point, 2 runs (20 atoms): 7 s (20 k-points) and 30 s (84 k-points) on 4 vCPUs (AMD EPYC).", "Our DFT code, r²SCAN single point with band energies, 2 runs (20 atoms, 20 k-points): 11 s (bands at 20 k-points) and 14 s (bands at 92 k-points) on 16 vCPUs (AMD EPYC).", "Our DFT code, HSE06 single point with band energies (20 atoms, 32 k-points, bands at 4 k-points): 3.8 min on 32 vCPUs (AMD EPYC).", "Our DFT code, r²SCAN single point with band energies (20 atoms, 48 k-points, bands at 4 k-points): 32 s on 4 vCPUs (AMD EPYC).", "Our DFT code, r²SCAN DFPT Γ-point phonons, permittivity and Born charges with their ground state (20 atoms, 60 k-points, further k-points of its own for the field's response): 3.5 min on 16 vCPUs (AMD EPYC).", "pydefect, finite-size charge corrections, 11 runs: 2 to 3 s each on 4 vCPUs, summing to 23 s.", "Its runs, timed or not, include those on the perfect crystal, and the semilocal search for the defect's structures."]}}